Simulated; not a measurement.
{"kind": "a ferroelectric domain wall's energy and its barrier to moving", "material": "GaN", "phase": "wurtzite (P6₃mc), whose non-polar parent has flat hexagonal layers. That phase is assumed, and needn't be the stable one, nor switch in practice", "condition": "on its own relaxed lattice", "wall": "180° wall on (10-10), the zigzag inversion boundary IDB*", "method": "Plane-wave PAW DFT at 0 K, with no applied field and no zero-point energy, in our DFT code, whose builds are named with the runs below. The main method is r²SCAN+rVV10, on whose forces the structures were relaxed. The periodic cell has 36 sites and two walls, and is 25 Å long. Its first two vectors are the single domain's, and its third was free. The two domains were joined at a plane and relaxed, from 3 starts. The learned potential PET-MAD then relaxed 15 shaken or shifted copies of one wall, and found no other low form that passed our tests. The step is a climbing elastic band of 7 images, on which one wall moves by 2.75 Å to its next like place, everywhere at once. PET-MAD relaxed 4 starting paths, and DFT 1 of them, with steps that the potential proposed. All that was done again in r²SCAN and PBEsol, each from its own relaxed crystal. The values in LDA and HSE06 are single points on the main method's structures, stretched to each one's own lattice, which tend to agree better than separate relaxations would. Our DFT code's energies are on a 4×6×1 k-mesh through Γ, where the relaxations had it shifted, at a cutoff of 540 eV (510 in HSE06). Its search for lower electronic states was on for each of those points, which were closed shells, without spin. A real wall moves far more easily, by small nuclei and with the help of heat.", "numerical_checks": "In a few early wurtzites and PbTiO₃, VASP's wall energies and barriers on the same structures lay within 3% of these. In 19 walls a search three times as wide changed no energy by over 0.1%, and lowered no barrier by over 3.4 mJ/m² (7%). In short cells of 17 wurtzites and PbTiO₃ the RPA's wall energies lay 3 to 14% over r²SCAN's, and its barriers within 9%. In AgI, CuI and CuBr its energies were 25 to 290% higher, and its barriers up to 41%. In nine fluorites its energies lay within 3%, but for the Pbca wall's, which were about 10 mJ/m² (35 to 71%) lower, and its barriers were up to 54% higher. In longer cells GaN's values moved by under 1%, and the energy and barrier of PbTiO₃'s 90° wall by 1.5 and 11%.", "series": ["Domain walls in GaN, on its own relaxed lattice, changing the wall", "The 180° wall on (10-10), the zigzag inversion boundary IDB*, in bulk GaN that is strained across its polar axis, changing the biaxial strain", "The 180° wall on (10-10), the zigzag inversion boundary IDB*, in crystals of the wurtzite family on their own lattices, changing the crystal"], "lab_check": "No measured barrier or binding energy was found, nor any directly measured wall energy, so those are unchecked. The main method met five of six marks on walls' structure and gap, which were set beforehand. At GaN's (10-10) wall one domain's Ga layers lie 7.5 pm along c from the other's N layers, against a measured 8 ± 1 (7% less), and the wall expands by 4.7 pm, against 0 ± 4, which is the miss (1.7% of the planes' spacing; Labat et al., doi:10.1021/acsnano.5b03857). That plane is lower than (11-20), as is seen. The gap there is unchanged within 0.4%, where luminescence suggests a fall of 0.55% (arXiv:1607.04036). That met its mark only barely, so small changes of a gap shouldn't be trusted. In GaN with 31% Sc, the steps between facing columns are 2% larger for the metals, and 15% smaller for N, than those imaged in a film that its authors modelled at that share (arXiv:2312.08645).", "wall_energy_mJ_per_m2": {"r²SCAN+rVV10": 342.5, "r²SCAN": 322.2, "PBEsol": 319.3, "LDA": 348.6, "HSE06": 311.3}, "barrier_to_one_step_mJ_per_m2": {"r²SCAN+rVV10": 555.9, "r²SCAN": 550.2, "PBEsol": 531.9, "LDA": 566.5, "HSE06": 552.3}, "agreement": "The methods agree on the sign of the wall's energy, and span 11% of the largest value. The methods agree on the sign of the barrier, and span 6% of the largest value.", "frame": "The wall lies in the xy plane, with the domain A above it and B below, and a step moves it upwards, so that B grows. From the non-polar parent, A's cations are shifted against its anions towards +x, and B's towards −x, and at a 90° wall both towards +z as well. A row is a line of atoms along x.", "in_r²SCAN+rVV10": {"single_domain": {"lattice_Å": {"a": 3.177, "c": 5.174}, "change_of_polarisation_as_the_wall_passes_by_Berry_phases_µC_per_cm2": 268.4}, "expansion_across_the_wall_pm": 5, "offset_of_A's_cation_lattice_from_B's_along_x_and_y_pm": [71, 0], "rows_across_the_wall": {"columns": "element, height above the wall (Å), shift along x (Å) from the middle of its three anions in the basal plane and the two along c", "rows": ["Ga -4.6 -0.637", "Ga -3.7 -0.643", "Ga -1.8 -0.636", "Ga -0.9 -0.507", "Ga 0.9 0.507", "Ga 1.8 0.636", "Ga 3.7 0.644", "Ga 4.6 0.636", "Ga 6.4 0.638"]}, "bonds_and_charges": {"about": "An ion's neighbours are the counter-ions within 1.27 times the mean of its three shortest bonds.", "in_a_domain": {"Ga": {"ions_by_number_of_neighbours": {"4": 2}, "shortest_mean_longest_bond_Å": [1.942, 1.944, 1.949], "least_and_most_Bader_charge": [1.67, 1.67]}, "N": {"least_and_most_Bader_charge": [-1.67, -1.67]}}, "within_2.9_Å_of_the_wall": {"Ga": {"ions_by_number_of_neighbours": {"4": 4}, "shortest_mean_longest_bond_Å": [1.921, 1.938, 1.98], "least_and_most_Bader_charge": [1.67, 1.68]}, "N": {"least_and_most_Bader_charge": [-1.68, -1.67]}}, "the_same_at_the_top_of_the_step": {"Ga": {"ions_by_number_of_neighbours": {"3": 1, "4": 4}, "shortest_mean_longest_bond_Å": [1.885, 1.929, 2.041], "least_and_most_Bader_charge": [1.65, 1.69]}, "N": {"least_and_most_Bader_charge": [-1.7, -1.67]}}}, "step": {"wall's_area_in_the_cell_Å2": 16.4, "images'_energies_meV": [0, 89, 386, 571, 517, 514, 571, 306, 0], "share_of_the_step's_dipole_by_formal_charges": [0.0, 0.07, 0.18, 0.33, 0.45, 0.55, 0.67, 0.85, 1.0], "furthest_move": "Ga, by 0.69 Å", "order": "The cell's 2 moving rows go one after another.", "field_that_would_tilt_every_image_below_the_start_to_first_order_MV_per_cm": 28.0}}, "in_r²SCAN": {"lattice_Å": {"a": 3.184, "c": 5.185}, "change_of_polarisation_as_the_wall_passes_by_Berry_phases_µC_per_cm2": 267.2}, "in_PBEsol": {"lattice_Å": {"a": 3.183, "c": 5.185}, "change_of_polarisation_as_the_wall_passes_by_Berry_phases_µC_per_cm2": 267.6}, "beyond_DFT": {"about": "Single points in a shorter cell, of 20 atoms, on the main method's structures and lattice. The RPA is on r²SCAN's orbitals, at 570 eV with a screening cutoff of 400 eV, and its convergence wasn't tested. Our DFT code warned of large_rpa_mesh_correction.", "wall_energy_and_barrier_mJ_per_m2": {"RPA": [337, 573], "r²SCAN": [326, 560]}}, "band_edges": {"about": "On the k-mesh, with the potentials lined up in the middles of the domains.", "r²SCAN+rVV10": {"gap_of_a_single_domain_eV": 2.369, "gap_of_the_cell_with_walls_eV": 2.377, "shifts_of_its_valence_and_conduction_edges_eV": [0.02, 0.03]}, "HSE06": {"gap_of_a_single_domain_eV": 3.221, "gap_of_the_cell_with_walls_eV": 3.224, "shifts_of_its_valence_and_conduction_edges_eV": [0.03, 0.03]}}, "structure_in_r²SCAN+rVV10": {"about": "The atoms within 5.5 Å of the plane where the domains were joined, in Å.", "cell": [[5.174, 0.0, 0.0], [0.0, 3.177, 0.0], [0.0, 1.588, 24.854]], "atoms": ["Ga -0.362 1.589 -4.599", "N 2.862 1.589 -4.603", "Ga 2.220 0.000 -3.694", "N 0.274 0.000 -3.685", "Ga -0.362 0.000 -1.841", "N 2.871 0.000 -1.856", "Ga 2.244 1.589 -0.970", "N 0.264 1.589 -0.960", "Ga 0.332 1.589 0.982", "N 2.311 1.589 0.973", "Ga 2.938 3.177 1.853", "N -0.296 3.177 1.868", "Ga 0.355 3.177 3.706", "N 2.301 3.177 3.697", "Ga 2.937 1.589 4.612", "N -0.287 1.589 4.615"]}, "run_times": ["r²SCAN+rVV10 relaxation of the unit cell in our DFT code, with starts or steps proposed by the learned potential PET-MAD, and its Berry phases (4 atoms): 25 s on 8 vCPUs (AMD EPYC).", "r²SCAN+rVV10 relaxations and elastic bands of a clean wall in our DFT code, with starts or steps proposed by the learned potential PET-MAD, 2 runs (20 to 36 atoms): 184 to 317 s each on 8 vCPUs (AMD EPYC).", "r²SCAN+rVV10 single points in our DFT code, with a search for lower electronic states (36 atoms): 57 s on 8 vCPUs (AMD EPYC).", "LDA relaxation of the unit cell in our DFT code, with starts or steps proposed by the learned potential PET-MAD, and its Berry phases (4 atoms): 28 s on 8 vCPUs (AMD EPYC).", "LDA single points in our DFT code, with a search for lower electronic states (36 atoms): 23 s on 8 vCPUs (AMD EPYC).", "HSE06 relaxation of the unit cell in our DFT code, with starts or steps proposed by the learned potential PET-MAD (4 atoms): 28 s on 8 vCPUs (AMD EPYC).", "HSE06 single points in our DFT code, with a search for lower electronic states (36 atoms): 30 s on one H200.", "r²SCAN relaxation of the unit cell in our DFT code, with starts or steps proposed by the learned potential PET-MAD, and its Berry phases (4 atoms): 25 s on 8 vCPUs (AMD EPYC).", "r²SCAN relaxations and elastic bands of a clean wall in our DFT code, with starts or steps proposed by the learned potential PET-MAD (36 atoms): 448 s on 8 vCPUs (AMD EPYC).", "r²SCAN single points in our DFT code, with a search for lower electronic states (36 atoms): 30 s on 8 vCPUs (AMD EPYC).", "PBEsol relaxation of the unit cell in our DFT code, with starts or steps proposed by the learned potential PET-MAD, and its Berry phases (4 atoms): 22 s on 8 vCPUs (AMD EPYC).", "PBEsol relaxations and elastic bands of a clean wall in our DFT code, with starts or steps proposed by the learned potential PET-MAD (36 atoms): 421 s on 8 vCPUs (AMD EPYC).", "PBEsol single points in our DFT code, with a search for lower electronic states (36 atoms): 28 s on 8 vCPUs (AMD EPYC).", "single point with r²SCAN, then the RPA, in our DFT code, 3 runs (20 atoms): 25 to 28 s each on one H200."]}